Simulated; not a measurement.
{"formula": "GdRh5", "space_group": "P6/mmm", "property": "plasma frequency and Fermi velocity", "method": {"name": "r²SCAN", "program": "The DFT code and BoltzTraP2 26.3.1", "known_error": "In our tests on 28 metals, its plasma frequencies missed the measured ones by 13% in the median and were mostly too high, most of all in the magnets Fe and FeSn, at 1.7 and 2.6 times the measured."}, "notes": ["BoltzTraP2 interpolated the bands from 1040 irreducible k-points. The sums over the Fermi surface are at 300 K, without spin–orbit coupling. The plasma frequency is Drude's, unscreened. All electrons are taken to have one mean free path λ, which isn't calculated. Correlations that make electrons heavier are left out.", "These are the figures of the magnetic order that is given, and can change much with that order.", "The remaining notes are on the crystal's structure and ground state.", "r²SCAN can choose the wrong magnetic order in a metal."], "caution": "The crystal's structure or ground state is in some doubt; see the notes after the results.", "structure": {"cell": {"a": 5.196, "c": 4.293}, "sites": [["Gd", "1a", 0, 0, 0], ["Rh", "2c", "1/3", "2/3", 0], ["Rh", "3g", 0.5, 0, 0.5]], "relaxed_in": "r²SCAN", "starting_structure": "a measured one from the Crystallography Open Database"}, "values": {"plasma_frequency_eV": 5.23, "rms_fermi_velocity_1e5_m_per_s": 3.85, "resistivity_times_mean_free_path_1e-16_ohm_m2": 7.63, "lowest_plasma_frequency_eV": 4.95, "highest_plasma_frequency_eV": 5.73, "resistivity_times_mean_free_path_along_best_axis_1e-16_ohm_m2": 6.22, "resistivity_times_mean_free_path_along_worst_axis_1e-16_ohm_m2": 8.6, "spin_polarisation_of_current_percent": 2}, "ground_state": {"method": "r²SCAN", "program": "dft", "energy_above_hull_meV_per_atom": 70, "magnetic_order": "ferromagnetic", "kind_of_order_is_decided_in_this_method": false}, "notes_on_the_results": {"notes": ["The plasma frequency is 4.95 eV in the ab plane and 5.73 along c, with a root mean square of 5.23.", "The resistivity times λ is 8.60 × 10⁻¹⁶ Ω m² in the ab plane and 6.22 along c, with a harmonic mean of 7.63.", "The mean plasma frequency is 3.73 eV for the majority spin and 3.66 eV for the minority spin, which add in squares. In these sums the two spins have 0.61 and 0.57 states per eV and atom, with root-mean-square velocities of 3.82 and 3.88 × 10⁵ m/s. With one relaxation time, the current's spin polarisation is 2%, in favour of the majority spin.", "The remaining notes are on the crystal's structure and ground state.", "The magnetic order is undecided, since the lowest states are too close to rank with confidence."]}, "run_times": {"this_property": ["r²SCAN single point with band energies (6 atoms, 1,200 k-points, bands at 72 k-points, spin-polarised): 27 s on 4 vCPUs (AMD EPYC).", "r²SCAN single point with band energies, 7 runs (6 atoms, 1,200 k-points, spin-polarised): from 15 s (bands at 168 k-points) to 22 s (bands at 407 k-points) on 16 vCPUs, summing to 2.1 min.", "BoltzTraP2, band interpolation and Boltzmann transport, 4 runs (6 atoms, 15 bands): from 12 s (72 irreducible k-points) to 22 s (1,040 irreducible k-points) on 4 vCPUs (Intel Xeon), summing to 60 s.", "Together these used 40 vCPU-minutes."]}}